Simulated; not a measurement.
{"title": "On bare CoO(100), BCl₃ converts the oxide: one Co atom leaves with Cl ligands, and the rest of the reagent stays", "sort": "conversion", "process": "A model of a step in thermal atomic layer etching. Materials and reagents are varied systematically, so this pair needn't be a known or workable etch.", "surface": "bare CoO(100). The reacting atom is one of the top Co atoms, chosen for its low coordination. It starts with 5 O as neighbours.", "notation": "Each energy is that of its equation's right side less the left, so it's negative where energy is released. What isn't in square brackets is a gas.", "series": [{"series": "On oxides, BCl₃ converts the oxide: a metal atom leaves with Cl ligands, and the rest of the reagent stays", "what_changes": "the surface", "here": "bare CoO(100)"}, {"series": "On the (100) face of a rock-salt oxide, BCl₃ converts the oxide: a metal atom leaves with Cl ligands, and the rest of the reagent stays", "what_changes": "the compound", "here": "CoO"}, {"series": "On bare CoO(100), a reagent converts the oxide: one Co atom leaves with Cl ligands, and the rest of the reagent stays", "what_changes": "the reagent", "here": "BCl₃"}, {"series": "On bare CoO(100), MCl₃ converts the oxide: one Co atom leaves with Cl ligands, and the rest of the reagent stays", "what_changes": "the central atom M", "here": "B"}], "method": {"slab": "The slab was cut from the crystal, at r²SCAN+rVV10's lattice, as a stoichiometric and nonpolar one whose ending the learned potential PET-MAD chose. Both its sides were relaxed in r²SCAN+rVV10 before its lowest atoms were held. Its ions start in high spin, in an antiferromagnetic order. The searches for lower electronic states keep that order, and no Hubbard U is used. For this record DFT relaxed all but the 32 held atoms of the slab's 128 (Co₆₄O₆₄), in a periodic cell of 11.94 by 12.27 Å at 76° (1.42 nm²) that is 25 Å high.", "dft": "Plane-wave PAW DFT in our DFT code, with a cutoff of 570 eV (around which the plane waves fade out), the Γ point alone, Gaussian smearing of 0.02 eV and a dipole correction. Each gas is one molecule in a box, at the same cutoff. Structures were converged on r²SCAN+rVV10's own forces, to 0.03 eV/Å unless a doubt says otherwise, by our optimiser, in which a learned potential only chooses the next point. Each energy is then a single point with a search for lower electronic states, magnetic ones included. The values in HSE06-D3(BJ), rev-vdW-DF2 and RPBE are such single points on r²SCAN+rVV10's structures, and not those methods' own minima or saddles. RPBE has no dispersion term, so can put a state that dispersion binds, as it does a large adsorbed molecule, far too high.", "search": "Each changed surface was searched with the potential PET-MAD-S 1.6, learned from r²SCAN without spin, with D3(BJ) added, in 432 relaxations from random starts, short hot dynamics, ligands placed anew and hops of anions. That potential was shown Mg in place of Co. The lowest forms were then annealed and ranked again by a second learned potential, for further starts. Only forms in which every ligand is whole and bonded to some metal atom or the new centre, and no other metal atom has moved by over 1.6 Å, were counted. Those counts include a deeper search, from new starts and with more moves of anions, for the surface with 1 B in place of its Co atom, and 1 Cl adsorbed. Molecules' shapes and spins were searched with the learned potential OrbMol-v2. DFT relaxed the lowest one or few of each, and its own lowest is given. A lower form may exist."}, "known_errors": ["This sort of step hasn't been checked against measurements on surfaces.", "A search with twice the effort and another seed led DFT to a form of one of the changed surfaces over 0.1 eV lower in 11 of 46 repeated cases (by up to 1.33 eV). Those repeats were made without any deeper search. On halides, slabs with 1.5 to 2.1 times the atoms changed 12 cases' energies by 0.076 eV on average (2.1% of their mean size), and by at most 0.22. VASP, on the same structures and where it found the same total moments, changed 26 cases' energies by 0.035 eV on average (1.3% of their mean size), and by at most 0.18. A finer k-mesh changed 24 cases' energies by 0.007 eV on average (0.2% of their mean size), and by at most 0.08.", "With two or more ligands on the atom, one search alone can miss a far lower form. ", "Molecules and crystals passed our check of the changes between like cases, against measured or tabulated enthalpies, which include the vibrations that these energies lack. r²SCAN+rVV10's mean errors, with their shares of the enthalpies' mean size, were 0.17 eV (5%) for 19 sublimations of halides, 0.10 eV (9%) for 13 gaseous dimers and adducts, 0.31 eV (33%) for 9 gas reactions that each exchange two to four F for Cl (half of it from InF₃ alone) and 0.33 eV (35%) for 4 reactions that form gaseous acetylacetonates. In the first two groups its values mostly lie above the enthalpies. On r²SCAN+rVV10's structures the four shares were 4, 8, 50 and 52% in HSE06-D3(BJ); 11, 10, 39 and 46% in rev-vdW-DF2; 43, 42, 41 and 53% in RPBE; 4, 5, 35 and 24% in ωB97M-V.", "Energies are electronic ones, extrapolated to no smearing, with no zero-point, thermal or entropy terms and no spin–orbit coupling. They hold for this slab and coverage, and the slab's size wasn't varied for this case.", "These are differences between minima. No barrier was calculated, nor any decomposition of the ligands, and each gas is the one written molecule, though some would condense or form larger ones.", "A conversion counts from the free reagent and the bare surface, so it includes the binding of all that stays. The merely adsorbed reagent may lie far lower, so a negative value doesn't show that the oxide is etched."], "values": [{"quantity": "energy of the conversion", "definition": "[the starting surface] + BCl₃ → [the surface with 1 B in place of its Co atom, and 1 Cl adsorbed] + CoCl₂", "eV": {"r²SCAN+rVV10": -0.67, "HSE06-D3(BJ)": -0.55, "rev-vdW-DF2": -1.28, "RPBE": -1.34}, "agreement": "The 3 methods with dispersion agree on the sign, and span 0.73 eV, or 109% of r²SCAN+rVV10's value. RPBE, without dispersion, has the same sign as r²SCAN+rVV10."}], "notes": ["In rev-vdW-DF2 a slab has next to no gap where r²SCAN+rVV10 gives it one, so those values are less sure.", "HSE06-D3(BJ)'s values are less sure, since the program warned of the starting surface and the surface with 1 B in place of its Co atom, and 1 Cl adsorbed (dispersion reference change).", "D3's coefficients for Co switch near these structures, by a step of about 0.08 eV for each such atom, so HSE06-D3(BJ)'s values, and any that build on them, are less sure."], "states": {"about": "All of these are r²SCAN+rVV10's, unless a key names another method. An atom's number is its place in the cell, and a bonded neighbour is any atom within about 1.3 times the sum of the covalent radii. Atoms' moments are Hirshfeld's. A slab's gap and edges are those of the whole thin slab at its k-points, surface states and underside included, so they aren't the material's own. Where a molecule has no bound empty level, its LUMO is a state of its box. The dipole is the whole cell's, and is positive where its positive end is on top. Numbers differ from state to state. Positions are those of the reacting atom, its ligands and their bonded neighbours, or of the atoms around a vacancy, with the vacuum along +z.", "each": [{"state": "the starting surface", "formula": "Co₆₄O₆₄", "bonded_neighbours_Å": {"Co55": "O103 2.09, O106 2.09, O81 2.10, O108 2.12, O105 2.12"}, "bonds_that_tie_it_to_the_surface_Å": {"Co55": [2.09, 2.09, 2.1, 2.12, 2.12]}, "bader_charges_e": {"Co55": 1.3}, "moments_muB": {"cell": 0.0, "Co55": 2.58, "sizes on the other Co": "2.53 to 2.58"}, "gap_eV": {"r²SCAN+rVV10": 1.05, "HSE06-D3(BJ)": 3.11}, "band_edges_from_the_vacuum_eV": {"r²SCAN+rVV10": {"highest_filled": -4.02, "lowest_empty": -2.96}, "HSE06-D3(BJ)": {"highest_filled": -5.07, "lowest_empty": -1.96}}, "dipole_e_Å": -0.01, "positions_Å": "Co55 2.99 6.04 12.30; O81 2.99 5.98 10.21; O103 1.49 7.51 12.33; O105 1.49 4.53 12.33; O106 4.48 7.51 12.33; O108 4.48 4.53 12.33"}, {"state": "BCl₃", "formula": "BCl₃", "bonded_neighbours_Å": {"B1": "Cl4 1.74, Cl3 1.74, Cl2 1.74"}, "bader_charges_e": {"B1": 2.12, "Cl4": -0.71}}, {"state": "the surface with 1 B in place of its Co atom, and 1 Cl adsorbed", "formula": "Co₆₃BO₆₄Cl", "other_starts_relaxed_by_dft_lie_higher_by_eV": [0.09, 0.1], "bonded_neighbours_Å": {"B128": "O105 1.37, O107 1.38, O80 1.43"}, "bonds_that_tie_it_to_the_surface_Å": {"B128": [1.37, 1.38, 1.43]}, "ligands'_bonds_to_metal_atoms_Å": ["Cl: Cl129–Co49 2.35, Cl129–Co59 2.39"], "bader_charges_e": {"B128": 2.4, "Cl129": -0.65}, "moments_muB": {"cell": -3.0, "B128": -0.01, "sizes on the other Co": "2.50 to 2.59"}, "gap_eV": {"r²SCAN+rVV10": 1.03, "HSE06-D3(BJ)": 3.12}, "band_edges_from_the_vacuum_eV": {"r²SCAN+rVV10": {"highest_filled": -4.66, "lowest_empty": -3.63}, "HSE06-D3(BJ)": {"highest_filled": -5.8, "lowest_empty": -2.68}}, "dipole_e_Å": -0.55, "positions_Å": "Co49 6.05 9.14 12.50; Co59 6.25 6.34 12.78; O80 2.97 5.87 10.64; O105 4.35 6.98 12.23; O107 4.14 4.57 12.31; B128 3.76 5.81 11.84; Cl129 5.96 7.95 14.52"}, {"state": "CoCl₂", "formula": "CoCl₂", "bonded_neighbours_Å": {"Co1": "Cl2 2.06, Cl3 2.06"}, "bader_charges_e": {"Co1": 1.06, "Cl2": -0.53, "Cl3": -0.53}, "moments_muB": {"molecule": 3.0, "Co1": 2.58, "Cl2": 0.21, "Cl3": 0.21}, "homo_lumo_gap_eV": {"r²SCAN+rVV10": 1.79, "HSE06-D3(BJ)": 4.3}, "positions_Å": "Co1 8.00 8.01 8.01; Cl2 9.47 9.05 7.00; Cl3 6.54 6.96 9.01"}]}, "run_times": ["r²SCAN+rVV10 relaxation in our DFT code, with the learned potential PET-MAD choosing the steps, 4 runs (128 to 129 atoms): 1,036 to 7,491 s each on 16 vCPUs (AMD EPYC).", "r²SCAN+rVV10 single point in our DFT code, with a search for lower electronic states, 4 runs (128 to 129 atoms): 737 to 4,020 s each on 16 vCPUs (AMD EPYC, Intel Xeon).", "search for low forms with the learned potential PET-MAD and D3(BJ), 4 runs (129 atoms): 1,459 to 2,428 s each on 16 vCPUs (AMD EPYC, Intel Xeon).", "search for low forms with the learned potential PET-MAD and D3(BJ) (128 atoms): 2,340 s on 32 vCPUs (AMD EPYC).", "rev-vdW-DF2 single point in our DFT code, with a search for lower electronic states, 2 runs (128 to 129 atoms): 273 to 651 s each on 16 vCPUs (AMD EPYC).", "RPBE single point in our DFT code, with a search for lower electronic states, 2 runs (128 to 129 atoms): 866 to 955 s each on 16 vCPUs (AMD EPYC).", "HSE06-D3(BJ) single point in our DFT code, with a search for lower electronic states, 2 runs (128 to 129 atoms): 78 to 135 s each on one H200.", "search for a molecule's low forms with the learned potential OrbMol-v2, 2 runs (3 to 4 atoms): 10 to 11 s each on 8 vCPUs (AMD EPYC).", "r²SCAN+rVV10 relaxation of a molecule in our DFT code, with the learned potential OrbMol-v2 choosing the steps, 2 runs (3 to 4 atoms): 14 to 84 s each on 16 vCPUs (AMD EPYC).", "r²SCAN+rVV10 single point of a molecule in our DFT code, with a search for lower electronic states, 2 runs (3 to 4 atoms): 34 to 79 s each on 8 vCPUs (AMD EPYC).", "rev-vdW-DF2 single point of a molecule in our DFT code, with a search for lower electronic states, 2 runs (3 to 4 atoms): 20 to 40 s each on 8 vCPUs (AMD EPYC).", "RPBE single point of a molecule in our DFT code, with a search for lower electronic states, 2 runs (3 to 4 atoms): 15 to 25 s each on 8 vCPUs (AMD EPYC).", "HSE06-D3(BJ) single point of a molecule in our DFT code, with a search for lower electronic states (4 atoms): 23 s on 8 vCPUs (AMD EPYC).", "ωB97M-V single point of a molecule in our DFT code, with a search for lower electronic states (4 atoms): 93 s on 8 vCPUs (AMD EPYC).", "anneals by molecular dynamics, and relaxations with a learned potential, and not DFT (129 atoms): 124 s on one shared H100.", "HSE06-D3(BJ) single point of a molecule in our DFT code, with a search for lower electronic states (3 atoms): 17 s on one H200.", "ωB97M-V single point of a molecule in our DFT code, with a search for lower electronic states (3 atoms): 27 s on one H200."]}